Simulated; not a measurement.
{"formula": "Ba4CaAl5Sn", "space_group": "P-6m2", "property": "plasma frequency and Fermi velocity", "method": {"name": "r²SCAN", "program": "The DFT code and BoltzTraP2 26.3.1", "known_error": "In our tests on 28 metals, its plasma frequencies missed the measured ones by 13% in the median and were mostly too high, most of all in the magnets Fe and FeSn, at 1.7 and 2.6 times the measured."}, "notes": ["BoltzTraP2 interpolated the bands from 64 irreducible k-points. The sums over the Fermi surface are at 300 K, without spin–orbit coupling. The plasma frequency is Drude's, unscreened. All electrons are taken to have one mean free path λ, which isn't calculated. Correlations that make electrons heavier are left out."], "structure": {"cell": {"a": 5.954, "c": 11.026}, "sites": [["Ba", "2g", 0, 0, 0.3256], ["Ba", "2h", "1/3", "2/3", 0.1953], ["Ca", "1e", "2/3", "1/3", 0], ["Al", "2i", "2/3", "1/3", 0.3175], ["Al", "3k", 0.4911, 0.5089, 0.5], ["Sn", "1a", 0, 0, 0]], "relaxed_in": "r²SCAN", "starting_structure": "a calculated one from the Open Quantum Materials Database"}, "values": {"plasma_frequency_eV": 2.2, "rms_fermi_velocity_1e5_m_per_s": 5.5, "resistivity_times_mean_free_path_1e-16_ohm_m2": 58.8, "lowest_plasma_frequency_eV": 1.79, "highest_plasma_frequency_eV": 2.39, "resistivity_times_mean_free_path_along_best_axis_1e-16_ohm_m2": 50.4, "resistivity_times_mean_free_path_along_worst_axis_1e-16_ohm_m2": 88.0}, "ground_state": {"method": "r²SCAN", "program": "dft", "energy_above_hull_meV_per_atom": 12, "magnetic_order": "none"}, "notes_on_the_results": {"notes": ["The plasma frequency is 2.39 eV in the ab plane and 1.79 along c, with a root mean square of 2.20. On their own k-mesh, these sums have 0.19 states per eV and atom at the Fermi level.", "The resistivity times λ is 50.4 × 10⁻¹⁶ Ω m² in the ab plane and 88.0 along c, with a harmonic mean of 58.8."]}, "run_times": {"this_property": ["r²SCAN single point with band energies (11 atoms, 196 k-points, bands at 30 k-points): 20 s on 4 vCPUs (AMD EPYC).", "r²SCAN single point with band energies, 2 runs (11 atoms, 196 k-points): 11 s (bands at 64 k-points) and 25 s (bands at 320 k-points) on 16 vCPUs (AMD EPYC).", "BoltzTraP2, band interpolation and Boltzmann transport, 2 runs (11 atoms, 5 bands): 3 s (30 irreducible k-points) and 4 s (64 irreducible k-points) on 4 vCPUs (AMD EPYC).", "Together these used 11 vCPU-minutes."]}}